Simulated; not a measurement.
{"material": "amorphous Hf₀.₉Si₀.₁O₂ on Ge₇Sn", "family": "amorphous insulators on silicon, germanium and other cubic channels", "design": {"channel": "Ge7Sn", "host": "Hf", "guest": "Si", "share": 0.1, "nitrogen": 0}, "what": "band alignment of amorphous Hf₀.₉Si₀.₁O₂ and Ge₇Sn(001), as the mean of 10 stacks", "method": "A stack is periodic, with two abrupt interfaces on Ge₇Sn(001), and has no native oxide, interlayer, hydrogen or fixed charge. The insulator has just enough extra anions to take the electrons of the faces' cut bonds. The channel is an unstrained, ordered cell of eight atoms, and not a random alloy. The insulator was melted and quenched between the faces by the learned potential PET-MAD, with every mass set to 25 u, under restraints that keep the channel whole, its back bonds free of anions, the anions apart and the film unpolarised. Then r²SCAN relaxed it for up to about eight steps at one k-point, with the channel's inner planes held, and lined up the two sides by the potentials at their atoms. The insulator's edges are medians over 6 cells of the glass alone, which PET-MAD quenched and r²SCAN relaxed. They are from PBE0 with 1/ε∞ of exact exchange, in one snapshot of PET-MAD's zero-point and 300 K vibrations. The channel's edges are HSE06's at r²SCAN's lattice, with the valence edge raised as spin–orbit coupling raises r²SCAN's. The code is our DFT code, but for the channel's lattice and spin–orbit shift and the glass's ε∞, which are VASP's. The optical permittivity is from r²SCAN in VASP.", "check_against_measurements": {"summary": "This method failed its check, against internal photoemission from one group on 12 channels and photoemission from seven groups on silicon. Between channels, a change in the insulator's conduction edge over the channel's valence edge was 0.68 eV off (root mean square), where 0.5 was allowed and predicting no change gives 0.70. A change of insulator was 0.69 eV off for electrons, against 0.64, and 0.87 for holes, against 0.92. Without silica, both were about twice as far off as predicting no change. Against internal photoemission, the conduction edges of insulators other than silica lay 0.5 eV too low on silicon, on average, and 0.5 eV too high on germanium. Barriers for holes were 0.7 eV too high on average, and Al₂O₃'s and HfO₂'s on silicon 0.9 to 2.3 eV too high. Nine of the alloy channels weren't compared, SiGe among them. The channel's gap, which the barrier for electrons subtracts, is unchecked, as are the density, the permittivity and the bonds.", "properties": {}}, "caveats": ["The potential feels no long-range field, and it sets where the ions near the interface end up, and so the interface's dipole. Melting eight pairs again in r²SCAN moved their mean barriers by up to 0.7 eV, and the standard errors leave that out.", "A stack has a gap if r²SCAN gives it over 0.3 eV at its one k-point. The others are averaged in, and the mean is unsound if they are the majority.", "By our own rule, a cell is partly crystallised if its cations' strongest Bragg peak is over half a perfect crystal's. Glassy ones have 0.15 to 0.4 of it, and some lie between.", "The hybrid's gaps of these glasses can miss those of real films by about 2 eV either way. Silica's is 9.9 eV against a measured 8.9 (Afanas'ev and Stesmans, 2000)."], "caution": "Some of these results are doubtful; see the notes after them.", "percent_of_stacks_with_a_gap": 70.0, "channel_gap_ev": 0.019, "values": {"electron_barrier_ev": 3.35, "hole_barrier_ev": 3.111, "insulator_gap_ev": 6.48, "density_g_cm3": 8.129, "optical_permittivity": 3.819}, "standard_errors_of_sampling": {"electron_barrier_ev": 0.148, "hole_barrier_ev": 0.123, "insulator_gap_ev": 0.126, "density_g_cm3": 0.129, "optical_permittivity": 0.066}, "standard_deviation_between_stacks_ev": 0.336, "with_the_glass_edges_from": {"r2scan": {"electron_barrier_ev": 2.68, "hole_barrier_ev": 2.066}, "hse06": {"electron_barrier_ev": 3.086, "hole_barrier_ev": 2.763}, "dielectric_dependent_pbe0_at_rest": {"electron_barrier_ev": 3.464, "hole_barrier_ev": 3.238}}, "partly_crystallised_but_counted_with_the_rest": {"stacks": "0 of 10", "cells_of_the_glass": "0 of 6"}, "definitions": "The barrier for holes is the channel's valence edge less the insulator's, and that for electrons is the insulator's conduction edge less the channel's. By our own rule, the glass's valence edge passes over one filled level for every 20 anions, which in oxides usually puts it 0.2 to 0.7 eV under the highest, and with nitrogen can put it further. Its conduction edge passes over up to as many empty levels that are spread over fewer than ten atoms.", "notes_on_the_results": {"caveats": ["The channel has next to no gap in this calculation, and any that the real one has would lower the barrier for electrons."]}, "run_times": ["r²SCAN and HSE06 on the channel's crystal in our DFT code (8 atoms): 55 s on 16 vCPUs (Intel Xeon).", "melt, quench and vibrations of the glass with PET-MAD, 6 runs (99 atoms): 1,576 to 2,757 s each on 4 vCPUs (AMD EPYC).", "r²SCAN relaxation of the glass in our DFT code, 6 runs (99 atoms): 158 to 299 s each on 16 vCPUs (AMD EPYC, Intel Xeon).", "levels of the glass in our DFT code, once with HSE06 and twice with dielectric-dependent PBE0, 6 runs (99 atoms): 419 to 753 s each on 16 vCPUs (AMD EPYC, Intel Xeon).", "melt and quench of the insulator on the channel with PET-MAD, 10 runs (233 atoms): 817 to 1,363 s each on 16 vCPUs (AMD EPYC, Intel Xeon).", "r²SCAN relaxation of the stack in our DFT code, 10 runs (233 atoms): 381 to 1,244 s each on 16 vCPUs (AMD EPYC, Intel Xeon)."]}